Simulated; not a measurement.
{"formula": "BiAlTeCl4", "space_group": "I-4", "property": "relaxed structure and formation energy", "method": {"name": "r²SCAN+rVV10", "program": "dft", "known_error": "On compounds with a large volume per atom in our tests, it missed measured formation enthalpies by 0.06 eV per atom and volumes by 1.7% on average. Its competing phases and elements may have used any of our builds. Put on one zero, their energies agreed within 0.13 meV per atom in nine of ten, but about one magnetic run in fifty ended in another state."}, "notes": ["A learned potential took the relaxation's first steps, and DFT finished it. No distortion of lower symmetry was looked for, except any that an order of spins or orbitals brings, so the crystal may be unstable against one.", "The values with spin–orbit coupling rest on a further run, with no atom moved. All the others leave it out. In our tests on four compounds of Pb, formation energies lay 0.12 eV per atom below measured enthalpies on average without the coupling, and 0.03 below with it.", "The hull is built from a list of measured and predicted phases of these elements, in the same method. Most of those were relaxed by a learned potential and then loosely by DFT, which in a few left the potential's cell as it was.", "Without spin–orbit coupling, which lowers free atoms of Tl, Pb, Bi and Po, the cohesive energy is too high.", "A label such as Cl1 counts that element's sites, in the structure's order.", "Our list of phases has no other structure of this formula, so none was compared.", "Without spin–orbit coupling, the gap in r²SCAN+rVV10 of a compound of Pb, Bi or Po can be far wider than the real one, as it is in PbTe and Bi₂Te₃.", "With spin–orbit coupling a gap in r²SCAN+rVV10 is usually too narrow, so it needn't be nearer the real one than the gap without."], "structure": {"cell": {"a": 12.208, "c": 11.465}, "sites": [["Bi", "8g", 0.0581, 0.1652, 0.1242], ["Al", "8g", 0.0728, 0.2997, 0.4576], ["Te", "8g", 0.0556, 0.1585, 0.8612], ["Cl", "8g", 0.0487, 0.1366, 0.3877], ["Cl", "8g", 0.0781, 0.6326, 0.5142], ["Cl", "8g", 0.112, 0.6477, 0.1848], ["Cl", "8g", 0.1845, 0.2947, 0.6028]], "relaxed_in": "r²SCAN+rVV10", "before_relaxation": {"source": "a measured one from the Crystallography Open Database", "space_group": "I-4", "cell": {"a": 12.273, "c": 11.453}, "sites": [["Bi", "8g", 0.0572, 0.163, 0.1242], ["Al", "8g", 0.0717, 0.2996, 0.4612], ["Te", "8g", 0.0551, 0.1571, 0.8609], ["Cl", "8g", 0.0477, 0.1388, 0.389], ["Cl", "8g", 0.0776, 0.635, 0.518], ["Cl", "8g", 0.1122, 0.6464, 0.1791], ["Cl", "8g", 0.1833, 0.2963, 0.6045]]}}, "values": {"formation_energy_eV_per_atom": -1.358, "energy_above_hull_meV_per_atom": 10, "cohesive_energy_eV_per_atom": 3.36, "band_gap_eV": 2.4, "gap_is_direct": false, "least_direct_gap_eV": 2.43, "density_g_per_cm3": 3.93, "volume_Å3_per_atom": 30.51, "magnetic_order": "none", "formation_energy_with_spin_orbit_eV_per_atom": -1.323, "band_gap_with_spin_orbit_eV": 1.08, "least_direct_gap_with_spin_orbit_eV": 1.11, "dimensions_of_bonding": 3, "is_polar": false, "nearest_neighbours_Å": {"Al–Cl": 2.12, "Bi–Te": 2.97}, "neighbours": {"Bi": "3 Te (2 at 2.97 and 1 at 3.02 Å) and 3 Cl (1 at 3.04, 1 at 3.16 and 1 at 3.19 Å) [2 more Cl at 3.63 to 3.66 Å]", "Al": "4 Cl at 2.12 to 2.17 Å [AlCl₄ tetrahedron, angles 104 to 114°]", "Te": "3 Bi (2 at 2.97 and 1 at 3.02 Å)", "Cl1, Cl3 and Cl4": "1 Al at 2.15 to 2.17 Å and 1 Bi at 3.04 to 3.19 Å (Al–Cl–Bi 105 to 133°)", "Cl2": "1 Al at 2.12 Å"}, "lowest_mixture_of_other_formulas": [{"formula": "AlCl3", "space_group": "C2/m", "share_of_atoms": 0.571, "formation_energy_eV_per_atom": -1.856, "structure_is_from": "the Materials Project"}, {"formula": "BiTeCl", "space_group": "P6_3mc", "share_of_atoms": 0.429, "formation_energy_eV_per_atom": -0.718, "structure_is_from": "the Materials Project"}], "energy_above_that_mixture_meV_per_atom": 10}, "measured": ["Measured at an unlisted temperature: a = 12.273 Å and c = 11.453 Å (Angew. Chem. Int. ed. 40, 2287, 2001; COD 1534911). The relaxed volume is 0.9% smaller. In the measured cell, the relaxed fractional coordinates put every atom within 0.07 Å of its measured place.", "Measured: volume 30.81 Å³/atom (diffraction)."], "notes_on_the_results": {"notes": ["Through its 3 Te and 3 Cl, Bi shares edges with 3 Bi, and corners with 3 Al. Through its 4 Cl, Al shares corners with 3 Bi.", "The formation energy is relative to rhombohedral Bi, fcc Al, trigonal Te and Cl₂ molecules.", "No moments survive from a start with parallel spins.", "The band gap is indirect, from Γ to the zone-boundary point k = (0.5, 0, 0.5). The least direct gap lies at the zone-boundary point k = (0.5, 0.5, 0). Here k is in the reciprocal axes of the conventional cell."]}, "run_times": {"relaxation_and_ground_state": ["The learned potential PET-MAD, first guess at the structure, which DFT may not use (28 atoms): 20 s on 4 vCPUs (Intel Xeon).", "r²SCAN+rVV10 single point, 2 runs (28 atoms): 11 s (2×2×2 k-mesh) and 87 s (16 k-points, spin-polarised) on 4 vCPUs.", "r²SCAN+rVV10 relaxation (28 atoms, 16 k-points, 8 steps): 73 s on 4 vCPUs (Intel Xeon 6975P-C).", "r²SCAN+rVV10 relaxation (28 atoms, 45 k-points, 2 steps): 3 s on one H100 GPU.", "r²SCAN+rVV10 single point with band energies (28 atoms, 16 k-points, bands at 16 k-points): 42 s on 4 vCPUs (Intel Xeon).", "r²SCAN+rVV10 single point with band energies (28 atoms, 16 k-points, bands at 27 k-points): 4 s on one H100 GPU.", "r²SCAN+rVV10+SOC single point with band energies (28 atoms, 2×2×2 k-mesh, bands at 10 k-points): 74 s on 16 vCPUs (Intel Xeon).", "r²SCAN+rVV10+SOC single point with band energies (28 atoms, 2×2×2 k-mesh, with a search for the band edges over many further k-points): 4 s on one H100 GPU.", "Together these used 35 vCPU-minutes and 11 s of an H100."]}}